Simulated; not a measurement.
{"formula": "LaAsO4", "space_group": "I4_1/a", "property": "pair of antisites", "of": {"defect": "As and La on each other's sites", "ends_as": "another defect, in which an exchanged atom lies far from the site that it was given", "charge": 0}, "method": {"name": "r²SCAN supercell, relaxed in a fixed cell", "program": "dft", "known_error": "It wasn't checked against measurement; in our tests larger cells changed it by up to 0.52 eV, and may change it by more where the two atoms aren't neighbours or leave their sites."}, "notes": ["Two nearby atoms of unlike elements, from among As and La, were exchanged in a supercell of 60 atoms that repeats every 10.1 Å, and all atoms were relaxed in the fixed cell.", "Only the neutral defect was calculated, though in a crystal with a gap a charged one may cost less.", "The remaining notes are on the crystal's structure and ground state.", "A real form can lie above another if it is made at high pressure or temperature. DFT can also misrank two forms, as r²SCAN puts rutile above anatase, and hcp Co above bcc.", "The gap in r²SCAN is typically 20 to 30% too narrow, by our tests."], "caution": "The crystal's structure or ground state is in some doubt; see the notes after the results.", "structure": {"origin_choice": 2, "cell": {"a": 5.189, "c": 11.881}, "sites": [["La", "4a", 0, 0.25, 0.125], ["As", "4b", 0, 0.25, 0.625], ["O", "16f", 0.129, 0.0061, 0.7014]], "relaxed_in": "r²SCAN", "starting_structure": "a calculated one from the Materials Project"}, "values": {"energy_to_exchange_two_nearby_atoms_eV": 7.22}, "ground_state": {"method": "r²SCAN", "program": "dft", "energy_above_hull_meV_per_atom": 8, "magnetic_order": "none"}, "notes_on_the_results": {"notes": ["The cheapest pair is As–La (3.67 Å), whose exchange takes 7.22 eV.", "The exchanged As ends 0.9 Å from the site that it was given, so the energy is that of what the swap turns into, and not of a plain pair of antisites. The distances that shorten by 0.4 Å or more, to under 3.6 Å, are 1 As–O from 2.51 to 1.62 Å, 3 As–O from 2.52 to 1.77 Å, 1 La–O from 3.09 to 2.63 Å, 1 As–O from 3.09 to 2.20 Å, 2 As–As from 3.67 to 3.20 Å, 1 As–As from 3.94 to 3.21 Å and 15 more, which may include new bonds. In all, 1 As and 1 O move by 0.9 to 1.7 Å.", "The crystal's gap in r²SCAN is 4.95 eV, and the swap leaves 2.0 empty states in it, about 3.5 eV above the valence band, and 2.0 empty states in it, about 4.5 eV above the valence band. Its filled levels lie up to about 0.3 eV above the valence band.", "One La lies 5.2 Å away, about as far as the supercell reaches, yet its bond to one O, which is 4.2 Å from the defect, goes from 2.54 to 2.43 Å. So the distortion may be that of the defect and its copies together, and a lone one's may differ. A learned potential (PET-OMat) gave DFT its first guesses. It also pushed the atoms around this pair to look for other minima, and the lowest that it reached in that way led DFT to the form that counts. Also relaxed: As–La (3.94 Å) from its first guess, 0.03 eV higher; As–La (3.67 Å) from its first guess, 0.20 eV higher; As–La (3.94 Å) from a pushed guess, 0.29 eV higher.", "The remaining notes are on the crystal's structure and ground state.", "The crystal lies 8 meV per atom above another structure of this formula, one from the Materials Project in space group P2_1/c."]}, "run_times": {"this_property": ["The learned potential PET-OMat, relaxations of a supercell with an antisite pair (60 atoms, 2 defect positions): 2.0 min on 16 vCPUs (AMD EPYC).", "r²SCAN relaxation in a fixed cell, 5 runs (60 atoms, 2×2×2 k-mesh): from 29 s (6 steps) to 45 s (11 steps) on 16 vCPUs (AMD EPYC), summing to 3.0 min.", "r²SCAN single point, 10 runs (60 atoms): from 22 s (2×2×2 k-mesh, spin-polarised) to 35 s (3×3×3 k-mesh) on 16 vCPUs (AMD EPYC), summing to 4.5 min.", "r²SCAN single point, 2 runs (12 atoms): 7 s (40 k-points) and 9 s (135 k-points) on 4 vCPUs (AMD EPYC).", "Together these used 2.6 vCPU-hours.", "Its runs, timed or not, include those on the perfect crystal."]}}